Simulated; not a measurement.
{"formula": "Sc2IrAu", "space_group": "P4/mmm", "property": "relaxed structure and formation energy", "method": {"name": "r²SCAN", "program": "our DFT code", "known_error": "On alloys and other crystals with few anions or none in our tests, it missed measured formation enthalpies by 0.05 eV per atom and volumes by 1.5% on average. Its competing phases and elements may have used any of our builds. Put on one zero, their energies agreed within 0.13 meV per atom in nine of ten, but about one magnetic run in fifty ended in another state."}, "notes": ["A learned potential took the relaxation's first steps, and DFT finished it. No distortion of lower symmetry was looked for, except any that an order of spins or orbitals brings, so the crystal may be unstable against one.", "The values with spin–orbit coupling rest on a further run, with no atom moved. All the others leave it out. In our tests on six compounds, our DFT code and VASP differed by 0.01 eV per atom on average in the coupling's effect on the formation energy.", "The hull is built from a list of measured and predicted phases of these elements, in the same method. Most of those were relaxed by a learned potential and then loosely by DFT, which in a few left the potential's cell as it was.", "In our tests the cohesive energies of 22 transition metals missed by 0.4 eV per atom on average, and a compound carries its elements' errors in proportion.", "The states at the Fermi level are averaged over about 0.1 eV.", "The formation energy is relative to hcp Sc (ferromagnetic in r²SCAN, unlike the real metal; the moments lower that metal by about 40 meV per Sc atom), fcc Ir and fcc Au."], "structure": {"cell": {"a": 4.721, "c": 3.213}, "sites": [["Sc", "2e", 0, 0.5, 0.5], ["Ir", "1a", 0, 0, 0], ["Au", "1c", 0.5, 0.5, 0]], "relaxed_in": "r²SCAN", "before_relaxation": {"source": "a calculated one from the Alexandria database", "space_group": "P4/mmm", "cell": {"a": 4.76, "c": 3.213}, "sites": [["Sc", "2e", 0, 0.5, 0.5], ["Ir", "1a", 0, 0, 0], ["Au", "1c", 0.5, 0.5, 0]]}}, "values": {"formation_energy_eV_per_atom": -0.94, "energy_above_hull_meV_per_atom": 54, "cohesive_energy_eV_per_atom": 5.59, "band_gap_eV": 0.0, "states_at_fermi_level_per_eV_per_atom": 0.47, "unenhanced_sommerfeld_coefficient_mJ_per_K2_per_mol_of_atoms": 1.11, "density_g_per_cm3": 11.11, "volume_Å3_per_atom": 17.9, "magnetic_order": "none", "formation_energy_with_spin_orbit_eV_per_atom": -0.95, "band_gap_with_spin_orbit_eV": 0.0, "states_at_fermi_level_with_spin_orbit_per_eV_per_atom": 0.43, "dimensions_of_bonding": 3, "is_polar": false, "nearest_neighbours_Å": {"Sc–Au": 2.86, "Sc–Ir": 2.86}, "neighbours": {"Sc": "4 Ir at 2.86 Å, 4 Au at 2.86 Å and 6 Sc (2 at 3.21 and 4 at 3.34 Å)", "Ir": "8 Sc at 2.86 Å, 2 Ir at 3.21 Å and 4 Au at 3.34 Å", "Au": "8 Sc at 2.86 Å, 2 Au at 3.21 Å and 4 Ir at 3.34 Å"}, "lowest_mixture_of_other_formulas": [{"formula": "Sc5Ir4Au", "space_group": "P4/mmm", "share_of_atoms": 0.625, "formation_energy_eV_per_atom": -1.073, "structure_is_from": "Alexandria"}, {"formula": "ScAu", "space_group": "Cmcm", "share_of_atoms": 0.375, "formation_energy_eV_per_atom": -0.86, "structure_is_by_analogy": true}], "energy_above_that_mixture_meV_per_atom": 54}, "notes_on_the_results": {"notes": ["Another structure of this formula, one from Alexandria in space group P4/mmm too but with its atoms arranged differently, lies 39 meV per atom below the crystal. That structure has a formation energy of −0.979 eV per atom and 17.9 Å³ per atom, and is listed with 4 atoms in its primitive cell. On its own mesh of k-points, that structure's gap is zero in r²SCAN.", "The ScAu in the mixture lies 5 meV per atom below a measured form, which is in space group Pm-3m (COD 1510291).", "No lower state came from starting with parallel spins."]}, "run_times": {"relaxation_and_ground_state": ["The learned potential PET-MAD, first guess at the structure, which DFT may not use (4 atoms): 17 s on 4 vCPUs (AMD EPYC).", "Our DFT code, r²SCAN single point, 4 runs (4 atoms): from 4 s (432 k-points, light settings) to 11 s (175 k-points, spin-polarised) on 4 vCPUs (Intel Xeon), summing to 27 s.", "Our DFT code, r²SCAN relaxation (4 atoms, 504 k-points, 4 steps): 10 s on 4 vCPUs (AMD EPYC).", "Our DFT code, r²SCAN relaxation (4 atoms, 2,744 k-points, 5 steps): 11 s on 16 vCPUs (Intel Xeon).", "Our DFT code, r²SCAN single point with band energies (4 atoms, 588 k-points, bands at 284 k-points): 12 s on 4 vCPUs (Intel Xeon).", "Our DFT code, r²SCAN single point with density of states (4 atoms, 2,000 k-points): 20 s on 4 vCPUs (Intel Xeon).", "Our DFT code, r²SCAN+SOC single point with density of states (4 atoms, 2,000 k-points): 18 s on 16 vCPUs (Intel Xeon).", "Together these used 13 vCPU-minutes."]}}